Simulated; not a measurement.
{"formula": "KLiSb2Se4", "space_group": "Cmcm", "property": "orbital make-up of the electronic states", "method": {"name": "r²SCAN+rVV10, with Löwdin's projections of the states", "program": "our DFT code", "known_error": "In our tests on 61 crystals, our DFT code and VASP agreed within 0.05 eV on a centre and 1 point on a share nine times in ten, but another choice of orbitals often changes a share by 10 to 60% of itself, and typically moves a centre by 0.1 eV, or by 0.3 for an early metal's d and 0.7 for a metal's p."}, "notes": ["Our DFT code projects the states on free atoms' orbitals, made orthogonal by Löwdin's method, and our own script averages over energy, so counts and shares are approximate.", "A shell's centre is the mean energy of the middle 80% of its filled states, over all its element's atoms, and its marks are the means around their 10% and 90% points. Its count includes its share of the bonds, so a formally empty shell has one too.", "Energies are from the valence-band top, and states are counted down to −17 eV. A shell may have gaps between its marks, so its centre is a mean and needn't be a level. Weight in a distant band can pull a mark far out, and the centre too.", "The shares of the highest filled and the lowest empty state are means over any states that are degenerate with them. Those within 0.3 eV can differ, since a flatter band nearby can outweigh that state.", "The rest of the states lies in shells that aren't named, such as most elements' outer s, or in no orbital, as between the atoms. Most metals' empty p shells aren't projected on, so their neighbours' counts and shares take in part of that weight.", "These states are calculated without spin–orbit coupling, which would split Sb 5p and Se 4p, and could mix or swap the make-up of the band edges.", "The remaining notes are on the crystal's structure and ground state.", "The ground state's two gaps alone don't show whether spin–orbit coupling has inverted the bands.", "With spin–orbit coupling a gap in r²SCAN+rVV10 is usually too narrow, unless the bands are inverted, so it needn't be nearer the real one than the gap without."], "caution": "The crystal's structure or ground state is in some doubt; see the notes after the results.", "values": {"filled_shells": {"K 3p": {"electrons_per_atom": 6.0, "centre_eV": -13.92, "lower_mark_eV": -14.1, "upper_mark_eV": -13.6}, "Sb 5s": {"electrons_per_atom": 1.9, "centre_eV": -8.59, "lower_mark_eV": -12.5, "upper_mark_eV": -1.3}, "Sb 5p": {"electrons_per_atom": 2.4, "centre_eV": null, "lower_mark_eV": null, "upper_mark_eV": -2.4}, "Se 4p": {"electrons_per_atom": 4.7, "centre_eV": -2.6, "lower_mark_eV": -5.4, "upper_mark_eV": -1.0}}, "shares_within_0.3_eV_of_the_valence_band_top_percent": {"Se 4p": 72, "Sb 5s": 20, "Sb 5p": 4, "the rest": 3}, "shares_within_0.3_eV_of_the_conduction_band_bottom_percent": {"Sb 5p": 62, "Se 4p": 20, "Sb 5s": 3, "the rest": 14}, "shares_of_the_highest_filled_state_percent": {"Se 4p": 74, "Sb 5s": 22, "Sb 5p": 2, "the rest": 3}, "shares_of_the_lowest_empty_state_percent": {"Sb 5p": 68, "Se 4p": 14, "Sb 5s": 3, "the rest": 15}}, "structure": {"cell": {"a": 4.144, "b": 13.835, "c": 14.585}, "sites": [["K", "4c", 0, 0.1091, 0.25], ["Li", "4c", 0, 0.8397, 0.25], ["Sb", "8f", 0, 0.3663, 0.0637], ["Se", "4a", 0, 0, 0], ["Se", "4c", 0, 0.4323, 0.25], ["Se", "8f", 0, 0.267, 0.6097]], "relaxed_in": "r²SCAN+rVV10", "starting_structure": "a calculated one from the Alexandria database"}, "ground_state": {"method": "r²SCAN+rVV10", "program": "our DFT code", "energy_above_hull_meV_per_atom": 34, "magnetic_order": "none"}, "notes_on_the_results": {"notes": ["Part of Sb 5p lies far down, among the s bands, which pull its lower mark down to −11.0 eV, and can pull its centre too, which comes out at −4.47 eV, so neither is given as a value.", "The highest energy at which K 3p holds most of the states is −13.71 eV, with no empty range between that and the next filled states.", "The remaining notes are on the crystal's structure and ground state.", "In r²SCAN+rVV10, a gap as narrow as this crystal's is often half the real one, or less."]}, "run_times": {"this_property": ["Our DFT code, r²SCAN+rVV10 single point with density of states (16 atoms, 192 k-points, 784-point k-mesh for the density of states): 70 s on 16 vCPUs (Intel Xeon)."]}}